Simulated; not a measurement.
{"material": "amorphous B₅₈N₂₉C₈H₅ at 2.771 g/cm³", "nominal_atomic_percent": {"B": 58.0, "C": 8.0, "H": 5.0, "N": 29.0}, "how_its_cells_were_made": "Learned potentials (NEPs) cooled 6 melts of about 104 atoms (starting temperature 3800 to 4000 K) at 8.4 to 35 K/ps, at the stated density. Of several coolings of each, the amorphous one of lowest energy was annealed by the learned potential PET-MAD. The amorphous ones were 6 from NEP89. VASP, in r²SCAN+rVV10 without spin, then relaxed each glass's atoms at 0 K. Springs hindered gas molecules from forming while it was hot. The density is an input. So fast a quench leaves far more dangling bonds than a real film has, and the composition may really crystallise or unmix.", "cell": "Number 6 of 6. One cell's values scatter about the glass's.", "atoms_in_the_cell": {"B": 62, "C": 9, "H": 5, "N": 31}, "structure": {"method": "A learned potential's quench, last relaxed in r²SCAN+rVV10 by our DFT code.", "cubic_cell_side_angstrom": 9.003, "positions_angstrom": {"B": [[7.59, 2.52, 7.56], [4.1, 3.08, 1.1], [8.28, 1.95, 2.97], [7.66, 8.77, 5.4], [4.25, 2.37, 2.7], [2.96, 5.2, 0.18], [5.43, 5.66, 8.48], [8.41, 1.5, 5.28], [2.23, 4.68, 6.42], [2.44, 8.27, 2.73], [1.02, 8.47, 0.44], [1.52, 6.86, 4.92], [1.78, 2.48, 1.98], [8.74, 2.06, 0.68], [5.57, 2.28, 5.91], [3.4, 1.4, 7.33], [0.6, 3.54, 5.92], [1.13, 3.98, 4.11], [3.15, 4.55, 2.9], [8.24, 5.9, 5.18], [0.91, 4.42, 1.5], [1.0, 8.38, 3.71], [6.57, 0.16, 6.75], [7.55, 3.98, 2.14], [4.04, 7.36, 6.09], [1.49, 1.03, 4.08], [7.35, 3.59, 4.49], [4.02, 7.79, 3.41], [3.23, 2.69, 5.02], [4.77, 5.57, 1.09], [7.65, 5.18, 7.76], [6.94, 7.12, 0.77], [4.06, 6.22, 7.28], [1.86, 3.04, 8.48], [0.37, 0.17, 5.08], [5.89, 3.94, 8.71], [1.86, 6.82, 1.67], [1.35, 6.76, 3.25], [3.57, 8.07, 0.06], [8.83, 0.26, 2.53], [4.11, 3.64, 7.47], [3.85, 0.45, 3.99], [8.84, 6.0, 2.89], [7.54, 8.71, 0.82], [6.44, 5.87, 3.38], [4.82, 8.21, 4.94], [4.97, 8.44, 6.87], [4.31, 6.55, 4.61], [0.22, 7.81, 7.0], [5.35, 4.13, 4.12], [8.18, 8.13, 3.73], [5.42, 0.18, 2.08], [5.44, 1.38, 8.51], [2.94, 6.12, 3.71], [6.03, 1.34, 4.4], [5.81, 6.6, 1.95], [0.71, 5.33, 6.64], [0.78, 6.15, 8.71], [5.9, 5.04, 5.91], [6.95, 6.99, 7.1], [2.93, 6.23, 5.65], [0.95, 1.34, 7.04]], "C": [[8.75, 4.34, 4.86], [4.12, 0.22, 7.96], [0.76, 1.73, 2.95], [2.37, 8.2, 1.16], [6.12, 0.39, 0.66], [3.97, 6.51, 8.8], [2.73, 4.17, 7.95], [6.2, 8.92, 4.96], [7.65, 2.55, 1.66]], "H": [[6.67, 2.12, 1.53], [5.64, 8.46, 0.29], [1.98, 8.69, 6.38], [8.2, 1.84, 8.54], [5.13, 2.95, 1.94]], "N": [[4.09, 2.49, 6.4], [7.83, 6.6, 3.8], [7.15, 5.81, 6.27], [6.4, 1.59, 7.22], [7.5, 2.07, 4.26], [7.12, 3.83, 8.05], [0.75, 7.52, 8.36], [0.96, 3.03, 0.66], [4.92, 5.01, 7.09], [3.18, 2.11, 1.69], [7.75, 8.17, 6.84], [8.59, 4.96, 1.94], [3.75, 4.54, 1.4], [1.0, 8.99, 6.44], [5.41, 5.61, 4.55], [5.0, 1.18, 3.19], [4.91, 2.87, 8.81], [8.86, 2.3, 6.55], [0.41, 6.61, 5.9], [6.76, 6.4, 8.44], [2.85, 1.3, 4.59], [1.73, 3.95, 2.76], [8.9, 0.34, 0.94], [2.02, 1.78, 7.77], [1.63, 5.64, 0.81], [2.0, 3.55, 5.29], [5.05, 7.87, 2.37], [0.08, 5.21, 7.92], [6.13, 3.63, 5.42], [4.03, 3.48, 3.77], [6.65, 4.31, 3.23]]}}, "density": {"method": "It's an input.", "g_per_cm3": 2.77}, "pressure": {"method": "The static pressure at that density, in r²SCAN+rVV10 by our DFT code.", "known_error": "It was within 1.5 GPa of VASP's in 19 films. It depends on the quench, and isn't a prediction of a deposited film's stress.", "gpa": 5.8}, "thermal_conductivity": {"method": "Calculated by the harmonic theory of Allen and Feldman, in r²SCAN+rVV10 without spin, by our plane-wave PAW DFT code. That relaxed the cell's atoms again at its volume, to 0.003 eV/Å, and found its force constants by perturbation theory, at 500 eV and the k-point (¼, ¼, ¼). They were interpolated to 4×4×4 wavevectors, with the long-ranged forces of the Born charges. A mode's diffusivity sums its couplings to the others by the heat flux, and we gave that sum's delta function a Gaussian's standard deviation of 2.3 meV, which is four spacings of the lower half of the modes. The modes have Bose–Einstein statistics, and the structure is frozen at every temperature. Anharmonicity, the long free paths of sound waves, any electrons' heat and a film's interfaces are left out.", "known_error": "It failed its check, and can read far too low. For 17 films of silicon nitride, silicon and carbon at room temperature, it gave a median 0.7 of the measured value, and 0.4 to 1.0 for eight in ten. It told them apart no better than one constant does. Hydrogenated silicon came out at a third of the measured value, and a bulk diamond-like carbon at under a tenth. Three carbon films read 0.8 to 1.5 at room temperature, and 0.4 to 0.9 at 100 K.", "cautions": ["Some of these results are doubtful; see the notes after them."], "at_300_k_w_per_m_k": 1.9, "along_x_y_and_z_at_300_k_w_per_m_k": [1.95, 1.93, 1.83], "by_temperature_w_per_m_k": {"100 K": 0.469, "150 K": 0.876, "200 K": 1.27, "250 K": 1.62, "300 K": 1.9, "400 K": 2.32, "500 K": 2.58, "600 K": 2.75}, "notes_on_the_results": {"cautions": ["In this cell, halving or doubling the Gaussian changes the value at 300 K by 12%.", "In this cell, halving or doubling the Gaussian changes the value at 100 K by 38%."]}}, "dielectric_response": {"method": "Perturbation theory in r²SCAN+rVV10 by our DFT code, on a shifted 2×2×2 mesh, with the ions' part from the harmonic modes at Γ. One soft mode can dominate that part in a cell.", "known_error": "These weren't checked against measurements, and defect levels in a quenched cell's gap can inflate them. In 16 cells the electronic constant was a median 7% above that of a method in VASP, and the static one 11%.", "electronic_dielectric_constant": 7.9, "static_dielectric_constant": 12.3, "mean_born_charges_e": {"B": 1.38, "C": -1.68, "H": -0.1, "N": -2.27}}, "run_times": ["r²SCAN+rVV10 relaxation, perturbation theory with a field and Allen–Feldman sums in our DFT code (107 atoms): 399 s on 16 vCPUs (AMD EPYC)."]}